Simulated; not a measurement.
{"formula": "La3Ag2Ga", "space_group": "P4/mmm", "property": "Bader charges", "method": {"name": "r²SCAN, with Bader's analysis of the density", "program": "our DFT code", "known_error": "In our tests on over 100 crystals, our DFT code's and VASP's mean charges of an element differed by 0.01 e in the median, and by about 0.3 e at most, in perchlorates, where our DFT code's match a calculation with all the electrons."}, "notes": ["Sites are numbered by element in the order of the structure's list, and are given only where an element's atoms differ by 0.05 e or more.", "A Bader charge is not an oxidation state: in a salt it's usually smaller, and in an alloy it also counts how the atoms share the space.", "Our own script averages the atoms' charges, and gives any maximum of the density on a bond between two like atoms of a non-metal or metalloid to those atoms.", "Electrons between the atoms, as in an electride, count as an atom's unless the density has a maximum there."], "caution": "The crystal's structure or ground state is in some doubt; see the notes after the results.", "structure": {"cell": {"a": 3.793, "c": 11.445}, "sites": [["La", "1a", 0, 0, 0], ["La", "2g", 0, 0, 0.3391], ["Ag", "2h", 0.5, 0.5, 0.1659], ["Ga", "1d", 0.5, 0.5, 0.5]], "relaxed_in": "r²SCAN", "starting_structure": "a calculated one from the Alexandria database"}, "values": {"mean_charges_e": {"La": 1.26, "Ag": -1.24, "Ga": -1.31}, "charges_of_unlike_sites_e": {"La1": 1.32, "La2": 1.23}, "mean_basin_volumes_Å3": {"La": 25.0, "Ag": 30.2, "Ga": 29.3}}, "ground_state": {"method": "r²SCAN", "program": "our DFT code", "energy_above_hull_meV_per_atom": 20, "magnetic_order": "ferromagnetic", "kind_of_order_is_decided_in_this_method": false}, "notes_on_the_results": {"notes": ["The remaining notes are on the crystal's structure and ground state.", "The magnetic order is undecided, since the lowest states are too close to rank with confidence. DFT often gives a metal weak moments that the real one lacks, so this one's may not be real."]}, "run_times": {"this_property": ["Our DFT code, r²SCAN single point with Bader charges (6 atoms, 486 k-points, spin-polarised): 61 s on 4 vCPUs (AMD EPYC)."]}}